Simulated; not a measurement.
{"formula": "PuZnPO", "space_group": "R-3m", "property": "band gap", "method": {"name": "HSE06, without phonons or spin–orbit coupling", "program": "dft", "known_error": "We have no test on such magnets, and in our tests on four magnetic dioxides of actinides HSE06 missed the measured gap by 0.3 eV on average."}, "notes": ["Whether the gap is direct is judged in the zone of the magnetic cell, which is twice as large as the crystal's primitive cell and folds its bands.", "Spin–orbit coupling, which is left out, splits the 5f bands of plutonium, and may change this gap markedly.", "HSE06 with spin–orbit coupling isn't set up here for magnets.", "The remaining notes are on the crystal's structure and ground state.", "A partly filled 5f shell has several states in r²SCAN, and a calculation can end in one that is up to 0.1 eV per atom above the lowest, with another gap and another ranking of the magnetic orders.", "r²SCAN puts the filled 5f levels of plutonium too high and the empty ones too low, so the real gap may be much wider than r²SCAN's.", "The ground state's two gaps alone don't show whether spin–orbit coupling has inverted the bands.", "r²SCAN can choose the wrong magnetic order, or give one to a crystal that really has none."], "caution": "The crystal's structure or ground state is in some doubt; see the notes after the results.", "values": {"band_gap_eV": 1.55, "gap_type": "indirect", "least_direct_gap_eV": 1.58, "band_gap_with_spin_orbit_eV": null}, "structure": {"cell": {"a": 3.947, "c": 30.783}, "sites": [["Pu", "6c", 0, 0, 0.1183], ["Zn", "6c", 0, 0, 0.3036], ["P", "6c", 0, 0, 0.3861], ["O", "6c", 0, 0, 0.1941]], "relaxed_in": "r²SCAN", "starting_structure": "a calculated one, made by putting other elements into a structure from the Materials Project or the Crystallography Open Database and relaxing it with the learned potential PET-OMat"}, "ground_state": {"method": "r²SCAN", "program": "dft", "energy_above_hull_meV_per_atom": 0, "band_gap_eV": 0.29, "band_gap_with_spin_orbit_eV": 0.15, "magnetic_order": "antiferromagnetic", "kind_of_order_is_decided_in_this_method": false}, "notes_on_the_results": {"notes": ["The remaining notes are on the crystal's structure and ground state.", "The ground state's moments on plutonium are the spins alone, without the orbital moments that spin–orbit coupling brings. The real moments on plutonium, and their order, may be quite different, or they may vanish.", "In its magnetic order, a distortion strains the crystal by up to 0.6% and shifts atoms by up to 0.02 Å, which is averaged out in the structure that is given.", "A run with spin–orbit coupling can settle in several states, so it was started both afresh and from the saved density of a run without the coupling. The start from the density gives the values with the coupling, since it ended 15 meV per Pu atom below the fresh start, which had a gap of 0.21 eV. These starts can't rule out a still lower state. Each run that read the density was on the DFT code, and its time includes a repeat of the run that saved it.", "The magnetic order is undecided, since the states that were compared may fill their orbitals differently."]}, "run_times": {"this_property": ["HSE06 single point with band energies (16 atoms, 30 k-points, bands at 7 k-points, spin-polarised): 20 min on 16 vCPUs (AMD EPYC).", "PBEsol+U single point, 2 runs (16 atoms, 12 k-points, spin-polarised): 30 s to 2.1 min each on 4 vCPUs (Intel Xeon).", "PBEsol+U search for the lowest filling of the orbitals (16 atoms, 12 k-points, spin-polarised, light settings): 8.2 min on 4 vCPUs (Intel Xeon).", "HSE06 single point with band energies, with its SCF unconverged, 2 runs (16 atoms, 30 k-points, bands at 7 k-points, spin-polarised): 96 s to 2.7 min each on 16 vCPUs (AMD EPYC).", "Together these used 7.3 vCPU-hours."]}}